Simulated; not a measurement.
{"formula": "Tl2PaI2Br4", "space_group": "C2/m", "property": "relaxed structure and formation energy", "method": {"name": "r²SCAN+rVV10", "program": "dft", "known_error": "On compounds of Pa to Cm in our tests, with or without rVV10, it missed over 50 measured formation enthalpies by 0.07 to 0.08 eV per atom and 147 volumes by 2.2% on average. Its competing phases and elements may have used any of our builds. Put on one zero, their energies agreed within 0.13 meV per atom in nine of ten, but about one magnetic run in fifty ended in another state."}, "notes": ["The values with spin–orbit coupling rest on a further run, with no atom moved and the spins started along c. All the others leave it out. With Pa to Cm we haven't tested the coupling's effect on the formation energy against measurement, and it can differ much between functionals and between programs.", "The hull is built from a list of measured and predicted phases of these elements, in the same method. Most of those were relaxed by a learned potential and then loosely by DFT, which in a few left the potential's cell as it was.", "In our tests the cohesive energies of Th to Cm missed by up to 1 eV per atom.", "Without spin–orbit coupling, which lowers free atoms of Tl, Pb, Bi and Po, the cohesive energy is too high.", "Our list of phases has no other structure of this formula, so none was compared.", "Few compounds of Pa have been made, so a missing competing phase is likelier than usual.", "A partly filled 5f shell has several states in r²SCAN, and a calculation can end in one that is up to 0.1 eV per atom above the lowest, with another gap and another ranking of the magnetic orders.", "The moments on protactinium are the spins alone, without the orbital moment, which opposes the spin and is usually as large or larger. The real moments on protactinium, and their order, may be quite different, or they may vanish.", "Protactinium has no stable isotope, so this crystal is radioactive.", "With spin–orbit coupling a gap in r²SCAN+rVV10 is usually too narrow, so it needn't be nearer the real one than the gap without.", "r²SCAN+rVV10 can choose the wrong magnetic order, or give one to a crystal that really has none."], "caution": "Some of these results are doubtful; see the notes after them.", "values": {"formation_energy_eV_per_atom": -1.25, "energy_above_hull_meV_per_atom": 16, "cohesive_energy_eV_per_atom": 3.52, "band_gap_eV": 1.08, "gap_is_direct": false, "least_direct_gap_eV": 1.11, "density_g_per_cm3": 6.0, "volume_Å3_per_atom": 37.3, "magnetic_order": "ferromagnetic", "kind_of_order_is_decided_in_this_method": false, "net_moment_μB_per_formula_unit": 1.0, "formation_energy_with_spin_orbit_eV_per_atom": -1.205, "band_gap_with_spin_orbit_eV": 0.92, "dimensions_of_bonding": 3, "is_polar": false, "nearest_neighbours_Å": {"Pa–Br": 2.79, "Pa–I": 3.04, "Tl–Br": 3.39}, "neighbours": {"Tl": "4 Br (2 at 3.39 and 2 at 3.41 Å) and 1 I at 3.51 Å [distorted TlBr₄I square pyramid; 2 more I at 3.94 Å]", "Pa": "4 Br at 2.79 Å and 2 I at 3.04 Å [PaBr₄I₂ octahedron]", "I": "1 Pa at 3.04 Å and 1 Tl at 3.51 Å", "Br": "1 Pa at 2.79 Å and 2 Tl at 3.39 and 3.41 Å"}, "lowest_mixture_of_other_formulas": [{"formula": "Tl2PaBr6", "space_group": "P2_1/c", "share_of_atoms": 0.667, "formation_energy_eV_per_atom": -1.403, "structure_is_from": "Alexandria"}, {"formula": "Tl2PaI6", "space_group": "P2_1/c", "share_of_atoms": 0.333, "formation_energy_eV_per_atom": -0.993, "structure_is_from": "Alexandria"}], "energy_above_that_mixture_meV_per_atom": 16}, "structure": {"cell": {"a": 13.979, "b": 7.565, "c": 7.7, "beta": 124.47}, "sites": [["Tl", "4i", 0.2436, 0, 0.7923], ["Pa", "2a", 0, 0, 0], ["I", "4i", 0.2569, 0, 0.351], ["Br", "8j", 0.0449, 0.2554, 0.7938]], "relaxed_in": "r²SCAN+rVV10", "before_relaxation": {"source": "a calculated one from the Alexandria database", "space_group": "C2/m", "cell": {"a": 14.136, "b": 7.835, "c": 8.146, "beta": 123.09}, "sites": [["Tl", "4i", 0.2463, 0, 0.7901], ["Pa", "2a", 0, 0, 0], ["I", "4i", 0.244, 0, 0.3512], ["Br", "8j", 0.0585, 0.2498, 0.8235]]}}, "notes_on_the_results": {"notes": ["DFT reaches this structure both by itself and after a learned potential has taken the relaxation's first steps. No distortion of lower symmetry was looked for, except any that an order of spins or orbitals brings, so the crystal may be unstable against one.", "Another state ties with parallel spins, which are shown by convention.", "Through its 1 I and 4 Br, Tl shares edges with 2 Tl and 1 Pa, and corners with 3 Pa. Through its 2 I and 4 Br, Pa shares edges with 2 Tl, and corners with 6 Tl.", "The formation energy is relative to hcp Tl, tetragonal Pa, solid I₂ and solid Br₂.", "The magnetic order is undecided, since the lowest states are too close to rank with confidence. The spins lie 7.6 Å or more apart and hardly couple, so they would be paramagnetic at all but the lowest temperatures.", "The gap depends on the order: in r²SCAN+rVV10 and on the same k-points, another state, with opposed spins and no net moment, has a gap that is 0.07 eV wider.", "The band gap is indirect, from Γ to the zone-boundary point k = (0, 0, 0.5). Both edges of the gap belong to the majority spin. The least direct gap within one spin lies at the zone-boundary point k = (0, 0, 0.5). r²SCAN puts the filled 5f levels of protactinium too high and the empty ones too low, so the real gap may be much wider than r²SCAN's, as it was by 1.5 to 2 eV in our tests of three dioxides. Here k is in the reciprocal axes of the conventional cell."]}, "run_times": {"relaxation_and_ground_state": ["The learned potential PET-MAD, first guess at the structure, which DFT may not use (9 atoms): 18 s on 4 vCPUs (Intel Xeon).", "r²SCAN+rVV10 single point, 10 runs: from 6 s (9 atoms, 16 k-points, light settings) to 32 s (9 atoms, 3×3×3 k-mesh, spin-polarised) on 4 vCPUs, summing to 2.4 min.", "r²SCAN+rVV10 single point, 8 runs (spin-polarised, light settings): from 7 s (18 atoms, 18 k-points) to 19 s (18 atoms, 32 k-points) on 16 vCPUs (Intel Xeon), summing to 95 s.", "r²SCAN+rVV10 relaxation, 6 runs (spin-polarised): from 8 s (9 atoms, 16 k-points, 2 steps) to 38 s (9 atoms, 120 k-points, 2 steps) on 16 vCPUs, summing to 2.2 min.", "r²SCAN+rVV10 single point with band energies, 3 runs (9 atoms, 128 k-points, spin-polarised): from 19 s (bands at 22 k-points) to 77 s (bands at 85 k-points) on 16 vCPUs (Intel Xeon), summing to 1.9 min.", "r²SCAN+rVV10 single point with band energies (9 atoms, 16 k-points, bands at 16 k-points, spin-polarised): 14 s on 4 vCPUs (AMD EPYC).", "r²SCAN+rVV10+SOC single point with band energies, 2 runs (9 atoms, 16 k-points): 23 s (bands at 16 k-points) and 29 s (with a search for the band edges over many further k-points) on 16 vCPUs (Intel Xeon).", "Together these used 2.0 vCPU-hours."]}}